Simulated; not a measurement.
{"formula": "Cs2Pb2Te2Se", "space_group": "C2/m", "property": "spin–orbit splittings at the band edges", "method": {"name": "r²SCAN with spin–orbit coupling", "program": "dft", "known_error": "In our tests on 11 semiconductors with no atom heavier than tellurium, r²SCAN's split-off energies were typically 5% under the measured ones (in Carrier and Wei, arXiv:cond-mat/0403409), while its gaps are usually too narrow, and its spin splittings have had only one test against measurement (Sakano et al., arXiv:1205.3005)."}, "notes": ["The bands, and so the gap, were made self-consistent with spin–orbit coupling, with no atom moved.", "The crystal has an inversion, which with time reversal keeps every level twofold, so no band's spins are split.", "Coordinates of k are in the reciprocal axes of the conventional cell.", "The remaining notes are on the crystal's structure and ground state.", "Without spin–orbit coupling, the gap in r²SCAN+rVV10 of a compound of Pb, Bi or Po can be far wider than the real one, as it is in PbTe and Bi₂Te₃.", "With spin–orbit coupling a gap in r²SCAN+rVV10 is usually too narrow, so it needn't be nearer the real one than the gap without."], "values": {"r²SCAN_gap_without_the_coupling_eV": 0.84, "r²SCAN_gap_with_the_coupling_eV": 0.61, "valence_top_at": "near k = (1, 0.4, 0)", "conduction_bottom_at": "near k = (0.58, 0.04, −0.64)", "valence_spin_splitting_meV": 0, "valence_spin_splitting_coefficient_α_eV_Å": 0, "conduction_spin_splitting_meV": 0, "conduction_spin_splitting_coefficient_α_eV_Å": 0}, "structure": {"cell": {"a": 15.085, "b": 5.712, "c": 8.272, "beta": 121.92}, "sites": [["Cs", "4i", 0.45, 0, 0.6924], ["Pb", "4i", 0.2084, 0, 0.1061], ["Te", "4i", 0.1863, 0, 0.7163], ["Se", "2a", 0, 0, 0]], "relaxed_in": "r²SCAN+rVV10", "starting_structure": "a calculated one from the Alexandria database"}, "ground_state": {"method": "r²SCAN+rVV10", "program": "dft", "energy_above_hull_meV_per_atom": 55, "magnetic_order": "none"}, "notes_on_the_results": {"notes": ["Without the coupling, neither edge is a threefold level that lies clear of the other bands, so no split-off energy is given."]}, "run_times": {"this_property": ["r²SCAN single point, 2 runs (7 atoms): 6 s (36 k-points) and 10 s (135 k-points) on 4 vCPUs (AMD EPYC).", "r²SCAN single point with band energies (7 atoms, 72 k-points, bands at 134 k-points): 10 s on 16 vCPUs (Intel Xeon).", "r²SCAN single point with band energies, 2 runs (7 atoms, 72 k-points): 7 s (bands at 11 k-points) and 18 s (bands at 35 k-points) on 4 vCPUs.", "r²SCAN+SOC single point with band energies (7 atoms, 60 k-points, with a search for the band edges over many further k-points): 19 s on 16 vCPUs (Intel Xeon).", "Together these used 10 vCPU-minutes."]}}